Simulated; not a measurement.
{"formula": "CaFeAuP", "space_group": "P4/nmm", "property": "magnetic moments under pressure", "method": {"name": "r²SCAN, from cells of slightly less and more volume with the shape and atoms relaxed, at 0 K", "program": "dft", "known_error": "In our tests of r²SCAN on three strongly magnetic metals, the net moment's fall with pressure was within 12% of the measured one in two of them, but three times too small in YFe₂, and in 29 crystals whose d ln m/d ln V was 1 or more, another meta-GGA found no magnetic order in half, and typically differed by a factor of two in the rest."}, "notes": ["The values leave out spin–orbit coupling.", "The remaining notes are on the crystal's structure and ground state.", "r²SCAN puts the magnetic metals Cr, Fe and Co too low in energy beside many of their compounds, so one that has been made can seem unstable, most of all where that element is among its competing phases.", "In square sheets of Fe in tetrahedra, r²SCAN gives moments that are too large, and often a gap. Real crystals with such sheets are mostly metals, with smaller moments or, as in FeSe and LiFeAs, no magnetic order.", "r²SCAN can give a metal moments that are too large, or that the real one lacks, and can choose the wrong order."], "caution": "The crystal's structure or ground state is in some doubt; see the notes after the results.", "values": {"log_moment_slope_with_log_volume": 0.9, "hydrostatic_bulk_modulus_GPa": 73.4}, "structure": {"origin_choice": 2, "cell": {"a": 3.832, "c": 10.195}, "sites": [["Ca", "2c", 0.25, 0.25, 0.259], ["Fe", "2a", 0.75, 0.25, 0], ["Au", "2b", 0.75, 0.25, 0.5], ["P", "2c", 0.25, 0.25, 0.8737]], "relaxed_in": "r²SCAN", "starting_structure": "a calculated one from the Alexandria database"}, "ground_state": {"method": "r²SCAN", "program": "dft", "energy_above_hull_meV_per_atom": 28, "magnetic_order": "antiferromagnetic"}, "notes_on_the_results": {"notes": ["With 2% less and more volume (steps of 0.02 in ln V), and the shape and atoms relaxed, in the same magnetic order, the pressure changes by +1.53 and −1.40 GPa, which is a bulk modulus of 73.4 GPa. Each 1% of volume changes a by 0.22% and c by 0.55%.", "The integral of the spin density's size, which is 0.71 μB per atom, changes by −1.86% when squeezed and by +1.75% when stretched, so d ln m/d ln V is 0.90.", "The remaining notes are on the crystal's structure and ground state.", "In its magnetic order, a distortion strains the crystal by up to 0.7%, which is averaged out in the structure that is given."]}, "run_times": {"this_property": ["r²SCAN relaxation in a fixed cell, 8 runs (16 atoms, 294 k-points, spin-polarised): from 41 s (2 steps) to 74 s (4 steps) on 16 vCPUs (Intel Xeon), summing to 7.8 min."]}}